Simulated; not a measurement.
{"formula": "FrAlH2", "space_group": "Cmcm", "property": "spin–orbit splittings at the band edges", "method": {"name": "r²SCAN with spin–orbit coupling", "program": "dft", "known_error": "In our tests on 11 semiconductors with no atom heavier than tellurium, r²SCAN's split-off energies were typically 5% under the measured ones (in Carrier and Wei, arXiv:cond-mat/0403409), while its gaps are usually too narrow, and its spin splittings have had only one test against measurement (Sakano et al., arXiv:1205.3005)."}, "notes": ["The bands, and so the gap, were made self-consistent with spin–orbit coupling, with no atom moved.", "The crystal has an inversion, which with time reversal keeps every level twofold, so no band's spins are split.", "Coordinates of k are in the reciprocal axes of the conventional cell.", "The remaining notes are on the crystal's structure and ground state.", "Nearly all the compounds of Fr from which the hull is built are copies of like elements' compounds, so a missing competing phase is likelier than usual."], "structure": {"cell": {"a": 6.24, "b": 13.089, "c": 4.896}, "sites": [["Fr", "4c", 0, 0.1481, 0.25], ["Al", "4c", 0, 0.4538, 0.25], ["H", "8g", 0.2042, 0.3709, 0.25]], "relaxed_in": "r²SCAN", "starting_structure": "a guess, made by putting other elements into another crystal's structure, with its cell estimated from like compounds, by learned potentials and a fit to DFT's volumes"}, "values": {"r²SCAN_gap_without_the_coupling_eV": 1.06, "r²SCAN_gap_with_the_coupling_eV": 1.05, "valence_top_at": "Γ", "conduction_bottom_at": "near k = (0, 0.71, 0)", "valence_spin_splitting_meV": 0, "valence_spin_splitting_coefficient_α_eV_Å": 0, "conduction_spin_splitting_meV": 0, "conduction_spin_splitting_coefficient_α_eV_Å": 0}, "ground_state": {"method": "r²SCAN", "program": "dft", "energy_above_hull_meV_per_atom": 9, "magnetic_order": "none"}, "notes_on_the_results": {"notes": ["Without the coupling, neither edge is a threefold level that lies clear of the other bands, so no split-off energy is given.", "The remaining notes are on the crystal's structure and ground state.", "At its size, the gap in r²SCAN is typically 20 to 40% too narrow, by our tests, and can be under half the real one."]}, "run_times": {"this_property": ["r²SCAN+SOC single point with band energies (8 atoms, 48 k-points, with a search for the band edges over many further k-points): 68 s on 16 vCPUs (Intel Xeon)."]}}